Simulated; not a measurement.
{"formula": "ZrGeO4", "space_group": "I4_1/a", "property": "the elastic constants, and the bulk, shear and Young's moduli", "method": {"name": "small strains, starting from the crystal as relaxed in rev-vdW-DF2", "program": "VASP 6.6.1", "run_in": "rev-vdW-DF2", "as_run": ["VASP strained the relaxed crystal, in rev-vdW-DF2."], "in_general": "The cell is strained slightly along each independent direction, its atoms are relaxed, and the elastic constants are read from the stresses, in the ground state's own method and magnetic order. The moduli are Hill's means for a dense polycrystal at 0 K. They say how a perfect crystal gives at first, and nothing of when it yields or breaks. Our DFT code, VASP or ABINIT gives the forces and stresses, and our own scripts fit the constants to them. Outside our DFT code they also relax the atoms, and they correct VASP's stress for its cutoff."}, "notes": ["VASP strained the relaxed crystal, in rev-vdW-DF2."], "structure": {"origin_choice": 2, "cell": {"a": 4.892, "c": 10.615}, "sites": [["Zr", "4a", 0, 0.25, 0.125], ["Ge", "4b", 0, 0.25, 0.625], ["O", "16f", 0.1735, 0.0175, 0.2927]], "relaxed_in": "rev-vdW-DF2", "starting_structure": "a measured one from the Crystallography Open Database"}, "values": {"bulk_modulus_in_GPa": 214, "shear_modulus_in_GPa": 91, "Young's_modulus_in_GPa": 238}, "notes_on_the_results": {"notes": ["Elastic constants in GPa (atoms relaxed under strains of about 1%, x along a and y in the plane of a and b): C₁₁ = 393, C₁₂ = 168, C₁₃ = 131, C₃₃ = 307, C₄₄ = 74.2, C₆₆ = 96.0, C₁₆ = 23.7.", "A polycrystal, by Hill's mean: bulk modulus 214 GPa, shear modulus 90.6 GPa, Young's modulus 238 GPa, Poisson's ratio 0.31."]}, "run_times": {"this_calculation": ["The learned potential PET-OMat, finite-difference Hessian to precondition DFT's relaxation, 5 runs (12 atoms): 9 to 16 s each on 4 vCPUs (AMD EPYC), summing to 56 s.", "VASP, rev-vdW-DF2 relaxation in a fixed cell for the elastic constants, 5 runs (12 atoms, 144 k-points): from 94 s (2 steps) to 7.9 min (3 steps) on 16 vCPUs, summing to 24 min.", "Together these used 6.4 vCPU-hours."]}}